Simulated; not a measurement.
{"formula": "Tl5Ca3Cl12", "space_group": "P-62m", "property": "plasma frequency and Fermi velocity", "method": {"name": "r²SCAN+rVV10", "program": "The DFT code and BoltzTraP2 26.3.1", "known_error": "In our tests on 28 metals, its plasma frequencies missed the measured ones by 13% in the median and were mostly too high, most of all in the magnets Fe and FeSn, at 1.7 and 2.6 times the measured."}, "notes": ["BoltzTraP2 interpolated the bands from 272 irreducible k-points. The sums over the Fermi surface are at 300 K, without spin–orbit coupling. The plasma frequency is Drude's, unscreened. All electrons are taken to have one mean free path λ, which isn't calculated. Correlations that make electrons heavier are left out."], "caution": "The crystal's structure or ground state is in some doubt; see the notes after the results.", "structure": {"cell": {"a": 12.568, "c": 4.122}, "sites": [["Tl", "2c", "1/3", "2/3", 0], ["Tl", "3f", 0.2871, 0, 0], ["Ca", "3g", 0.6716, 0, 0.5], ["Cl", "3f", 0.5315, 0, 0], ["Cl", "3f", 0.8172, 0, 0], ["Cl", "6k", 0.1998, 0.451, 0.5]], "relaxed_in": "r²SCAN+rVV10", "starting_structure": "a calculated one from the Alexandria database"}, "values": {"plasma_frequency_eV": 1.13, "rms_fermi_velocity_1e5_m_per_s": 2.47, "resistivity_times_mean_free_path_1e-16_ohm_m2": 98.4, "lowest_plasma_frequency_eV": 0.64, "highest_plasma_frequency_eV": 1.73, "resistivity_times_mean_free_path_along_best_axis_1e-16_ohm_m2": 44.0, "resistivity_times_mean_free_path_along_worst_axis_1e-16_ohm_m2": 257}, "ground_state": {"method": "r²SCAN+rVV10", "program": "dft", "energy_above_hull_meV_per_atom": 42, "magnetic_order": "none"}, "notes_on_the_results": {"notes": ["The plasma frequency is 0.64 eV in the ab plane and 1.73 along c, with a root mean square of 1.13. On their own k-mesh, these sums have 0.23 states per eV and atom at the Fermi level.", "The resistivity times λ is 257 × 10⁻¹⁶ Ω m² in the ab plane and 44.0 along c, with a harmonic mean of 98.4.", "The remaining notes are on the crystal's structure and ground state.", "In our runs, under 1% of the halogen-rich crystals that began from a measured structure were metals without moments. So the real crystal may distort, split its valences or take moments, and have a gap, though HSE06 seldom opened one in such a metal's own structure."]}, "run_times": {"this_property": ["r²SCAN+rVV10 single point with band energies, 7 runs (20 atoms, 160 k-points): from 28 s (bands at 24 k-points) to 2.4 min (bands at 320 k-points) on 16 vCPUs (Intel Xeon), summing to 8.0 min.", "BoltzTraP2, band interpolation and Boltzmann transport, 4 runs (20 atoms, 4 bands): from 2 s (24 irreducible k-points) to 3 s (272 irreducible k-points) on 4 vCPUs (AMD EPYC), summing to 9 s.", "Together these used 2.2 vCPU-hours."]}}